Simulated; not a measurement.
{"formula": "Mg2IrZn6", "space_group": "P4_2/mnm", "property": "plasma frequency and Fermi velocity", "method": {"name": "r²SCAN", "program": "The DFT code and BoltzTraP2 26.3.1", "known_error": "In our tests on 28 metals, its plasma frequencies missed the measured ones by 13% in the median and were mostly too high, most of all in the magnets Fe and FeSn, at 1.7 and 2.6 times the measured."}, "notes": ["BoltzTraP2 interpolated the bands from 3456 irreducible k-points. The sums over the Fermi surface are at 300 K, without spin–orbit coupling. The plasma frequency is Drude's, unscreened. All electrons are taken to have one mean free path λ, which isn't calculated. Correlations that make electrons heavier are left out."], "structure": {"cell": {"a": 8.264, "c": 3.878}, "sites": [["Mg", "4f", 0.3378, 0.3378, 0], ["Ir", "2a", 0, 0, 0], ["Zn", "4g", 0.3363, 0.6637, 0], ["Zn", "8i", 0.0045, 0.664, 0]], "relaxed_in": "r²SCAN", "starting_structure": "a calculated one from the Alexandria database"}, "values": {"plasma_frequency_eV": 5.52, "rms_fermi_velocity_1e5_m_per_s": 8.07, "resistivity_times_mean_free_path_1e-16_ohm_m2": 13.7, "lowest_plasma_frequency_eV": 5.25, "highest_plasma_frequency_eV": 6.03, "resistivity_times_mean_free_path_along_best_axis_1e-16_ohm_m2": 12.1, "resistivity_times_mean_free_path_along_worst_axis_1e-16_ohm_m2": 14.8}, "ground_state": {"method": "r²SCAN", "program": "dft", "energy_above_hull_meV_per_atom": 118, "magnetic_order": "none"}, "notes_on_the_results": {"notes": ["The plasma frequency is 5.25 eV in the ab plane and 6.03 along c, with a root mean square of 5.52. On their own k-mesh, these sums have 0.26 states per eV and atom at the Fermi level.", "The resistivity times λ is 14.8 × 10⁻¹⁶ Ω m² in the ab plane and 12.1 along c, with a harmonic mean of 13.7."]}, "run_times": {"this_property": ["r²SCAN single point with band energies, 13 runs (18 atoms, 160 k-points): from 14 s (bands at 42 k-points) to 87 s (bands at 1,152 k-points) on 16 vCPUs, summing to 9.7 min.", "BoltzTraP2, band interpolation and Boltzmann transport, 5 runs (18 atoms, 8 bands): from 9 s (42 irreducible k-points) to 25 s (1,326 irreducible k-points) on 4 vCPUs (AMD EPYC), summing to 67 s.", "BoltzTraP2, band interpolation and Boltzmann transport (18 atoms, 8 bands, 3,456 irreducible k-points): 54 s on 32 vCPUs (AMD EPYC).", "Together these used 3.1 vCPU-hours."]}}